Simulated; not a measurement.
{"defect": "Sn in place of Ga", "place": "0.4 Å into the amorphous InGa₃Zn₂O₈ from interface 2, amorphous InGa₃Zn₂O₈ over amorphous HfO₂", "stack": "amorphous HfO₂ on amorphous InGa₃Zn₂O₈", "series": ["an impurity on one Ga site of amorphous InGa₃Zn₂O₈ (at atom Ga31) in a stack of amorphous HfO₂ on amorphous InGa₃Zn₂O₈, by its element"], "model": "The clean cell has 260 atoms and is 11.0 × 11.0 Å in the plane. It repeats 14 Å of amorphous InGa₃Zn₂O₈ and 12 Å of amorphous HfO₂, with no vacuum. The periodic stack has 14 Å of amorphous InGa₃Zn₂O₈ and 12 Å of amorphous HfO₂, with two abrupt interfaces and no hydrogen. Both glasses were melted and quenched together, with walls to keep their cations from mixing, on the learned potential NEP89, and then annealed on the learned potential PET-MAD, while a restraint kept the layers from polarising along the normal. This one was chosen from 8 that r²SCAN relaxed, by their energies, gaps, built-in fields and odd coordinations. It was quenched as InGaZnO₄, and Ga then replaced half of the In, evenly in depth and on the sites with fewer neighbours. r²SCAN aged it by keeping whichever of 601 local disturbances lowered it, and relaxed its atoms and its period at a fixed area. The glass rearranged on that replacement, with atoms moving by up to 2.3 Å, so a site may have other neighbours than in the InGaZnO₄ stack. It is one model of many possible local structures.", "method": "Plane-wave PAW DFT in our DFT code, with waves that fade out about a cutoff of 510 eV and end at 561, the one k-point (¼, ¼, ¼) and 0.01 eV of Gaussian smearing. The meta-GGA r²SCAN and the screened hybrid HSE06 each relaxed all the atoms, at a fixed lattice. The learned potential PET-MAD, which knows no charge, relaxed 52 starts near this site and proposed 24 forms. Rough neutral single points, and then the relaxed states' orbitals, suggested which charges could be stable with the Fermi level between about -0.2 and 4.5 eV on HSE06's scale below. No charge past ±4 was tried, nor past ±2 in a cell that differs from the clean one only by an O atom or an added H. r²SCAN relaxed the likeliest forms, and some that were built by rule, with the charge +1 or 0. In each charge that it held, it also relaxed any new form among the lowest two that another learned potential found from those forms and 32 or more distortions. That search had two rounds, whose starts and forms are counted together, repeats included. The second had more and other distortions, and handed up to twice as many forms to r²SCAN. HSE06 relaxed the lowest of them and further starts, with the charge +1, 0 or −1. Each charge's lowest state was then solved again, in every functional, with a free spin and a search for lower electronic states. A charge counts only if it stays at the defect. Its periodic images are removed by this study's own solution of Komsa and Pasquarello's model, with a Gaussian charge and a fitted dipole between layers of calculated permittivity, lined up at the far atoms. As a check, HSE06 relaxed each state again in a cell of twice the area, without that search. A layer's band edges are calculated apart, in the same functional on a k-mesh, and lined up by the potential at its inner atoms. They are the bulk material's, and lack a thin layer's confinement, though a monolayer's are those of the lone sheet. A crystal's have r²SCAN's shift from spin–orbit coupling, which nothing else has, and a glass's lie in the tails of its bands. No energy has vibrations or temperature.", "known_errors": "Against 10 measured levels of dangling bonds at Si and SiC under SiO₂, HSE06 was 0.58 eV off on average (28% of the gap). That failed our check, as it did no better between like cases than predicting no change. On Si its +1/0 levels were on average 0.31 eV too low (28%), and its 0/−1 levels 0.13 eV too high (12%). On SiC those of a C adatom over a second-layer C, which may not be the measured centre, were 2.01 eV too high (62%). Against 46 measured levels of main-group defects in bulk crystals, placed in the middle of such stacks' channels, HSE06 gave a value for 43, and was 0.13 eV off on average (7% of the gap). That missed our marks, but beat predicting no change between like cases. Against 24 measured levels of transition metals placed likewise, HSE06 was 0.18 eV off on average (13% of the gap). That passed our check. Against 9 measured levels in insulators, which are less surely assigned, HSE06 gave a value for 7, and was 0.54 eV off on average (8% of the insulator's calculated gap), mostly too low. That missed our marks, but beat predicting no change between like cases. Against 36 measured valence offsets at insulators, HSE06 was 0.73 eV off on average (36% of their size), mostly too low. That missed our marks, but beat predicting no change between like cases. HSE06's isotropic hyperfine couplings were a median of 22% from 9 measured ones. That missed our marks, but beat predicting no change between like cases. A 4×4 k-mesh moved r²SCAN's formation energies of seven defects by up to 0.03 eV (about 1%) in a stack on Si that is 12 Å wide, and a Si vacancy's by 0.18 eV (about 5%) in one of 11 Å. The search for forms had one round unless the method says two, and it can miss a lower one, above all in a glass. After one round, a harder search put some charge over 0.1 eV lower in r²SCAN in 18 of 70 random defects, by 0.55 eV on average (19% of those formation energies) and up to 1.3. After two, a third round did so in 8 of 50 others, by 0.47 eV on average (23% of those formation energies) and up to 1.0. A state with fewer than two unpaired electrons had our DFT code's light search for lower electronic states, and its standard one lowered none of 180 such states. In 139 defects, VASP's r²SCAN levels on the same structures differed by 0.02 eV on average (0.8% of the first layer's HSE06 gap).", "notes": ["A cell of twice the area moves HSE06's energy of charge −1 by -0.31 eV, so the values aren't converged to better than that.", "In a cell of twice the area, charge −1 relaxed to other bonds, which is part of its change there.", "A level within about 1 eV of an edge of amorphous InGa₃Zn₂O₈ may be that of a carrier which the glass traps by itself, beside the defect.", "In HSE06 the valence band of amorphous HfO₂ reaches into the gap of amorphous InGa₃Zn₂O₈, to 0.08 eV, so a level or a Fermi level under that lies in that band.", "At a level outside the gap of amorphous InGa₃Zn₂O₈, one of the two charges would in time give its carrier to those bands. It stays at the defect here, since this thin cell's gap is wider or its own atoms hold it."], "conventions": "Edges, levels and orbitals count from each functional's own valence edge of amorphous InGa₃Zn₂O₈, where that layer comes nearest to the defect. A formation energy has the Fermi level there, and exchanges atoms with grey Sn and α-Ga. A solid element has its r²SCAN structure, a dense k-mesh, and no spin unless it's Cr, Mn, Fe, Co or Ni. A hybrid's energy for a metal is a doubtful zero, as the program often warned there of an unstable state, and its search lowered Co and Ni by 0.1 to 0.3 eV an atom. Atoms keep their numbers in the clean stack. The near atoms' places count from the defect's centre, with z across the layers. Each is at its periodic image nearest that, so a bond may cross the cell's edge. An IAO charge is an atom's charge in our DFT code's intrinsic atomic orbitals. A distortion includes any shift of whole layers against each other, which so small a cell can exaggerate.", "the_site_in_the_clean_stack_in_HSE06": {"atoms": [{"atom": "Ga31", "bonds_angstrom": ["O 1.819", "O 1.852", "O 1.877", "O 1.899"], "bond_angles_degrees": [87.9, 105.3, 109.9, 112.6, 117.7, 122.5], "iao_charge": 1.08}]}, "band_edges_eV": {"HSE06": {"amorphous InGa₃Zn₂O₈": {"valence": 0.0, "conduction": 2.86}, "amorphous HfO₂": {"valence": 0.08, "conduction": 5.63}}, "HISS": {"amorphous InGa₃Zn₂O₈": {"valence": 0.0, "conduction": 3.81}, "amorphous HfO₂": {"valence": 0.15, "conduction": 6.5}}, "TASK": {"amorphous InGa₃Zn₂O₈": {"valence": 0.0, "conduction": 2.71}, "amorphous HfO₂": {"valence": -0.08, "conduction": 5.24}}, "r²SCAN": {"amorphous InGa₃Zn₂O₈": {"valence": 0.0, "conduction": 1.71}, "amorphous HfO₂": {"valence": -0.06, "conduction": 4.38}}}, "lowest held charges as the Fermi level rises through the gap of amorphous InGa₃Zn₂O₈": {"HSE06": ["+1"], "HISS": ["+1", "−1"], "TASK": ["+1", "−1"], "r²SCAN": ["+1"]}, "charge_transition_levels": [{"charges": "+1/0", "eV": {"HSE06": 3.38, "HISS": 4.08, "TASK": 2.92}, "against amorphous InGa₃Zn₂O₈": {"over the conduction edge": ["HSE06", "HISS", "TASK"]}, "in_HSE06": {"both_charges_can_be_the_lowest": false, "note": "The two charges differ in their bonds, so the distortion and any relaxation energy include that rebonding, which may have a barrier.", "from the edges of amorphous InGa₃Zn₂O₈, eV": {"over_valence": 3.38, "under_conduction": -0.52}, "from the edges of amorphous HfO₂, eV": {"over_valence": 3.31, "under_conduction": 2.25}, "at the fixed atoms of charge 0": {"vertical_level_eV": 1.86, "relaxation_energy_eV": 1.52}, "eV in a cell of twice the area": 3.28}}, {"charges": "+1/−1", "eV": {"HSE06": 3.14, "HISS": 3.8, "TASK": 2.65}, "against amorphous InGa₃Zn₂O₈": {"over the conduction edge": ["HSE06"], "in the gap": ["HISS", "TASK"]}, "in_HSE06": {"both_charges_can_be_the_lowest": true, "mass_weighted_distortion_angstrom_root_u": 7.0, "note": "The two charges differ in their bonds, so the distortion and any relaxation energy include that rebonding, which may have a barrier.", "from the edges of amorphous InGa₃Zn₂O₈, eV": {"over_valence": 3.14, "under_conduction": -0.28}, "from the edges of amorphous HfO₂, eV": {"over_valence": 3.06, "under_conduction": 2.49}, "eV in a cell of twice the area": 2.99}}, {"charges": "0/−1", "eV": {"HSE06": 2.9, "HISS": 3.52, "TASK": 2.39}, "against amorphous InGa₃Zn₂O₈": {"over the conduction edge": ["HSE06"], "in the gap": ["HISS", "TASK"]}, "in_HSE06": {"both_charges_can_be_the_lowest": false, "mass_weighted_distortion_angstrom_root_u": 3.9, "from the edges of amorphous InGa₃Zn₂O₈, eV": {"over_valence": 2.9, "under_conduction": -0.04}, "from the edges of amorphous HfO₂, eV": {"over_valence": 2.82, "under_conduction": 2.73}, "at the fixed atoms of charge −1": {"vertical_level_eV": 1.65, "relaxation_energy_eV": 1.25}, "eV in a cell of twice the area": 2.69}}], "U = E(q+1) + E(q−1) − 2E(q), in eV, by q": {"0": {"HSE06": -0.48, "HISS": -0.57, "TASK": -0.53}}, "charge_states": [{"charge": "+1", "formation_energy_eV": {"HSE06": -0.66, "HISS": -1.13, "r²SCAN": 0.07}, "in_HSE06": {"net_spin_moment_mu_B": 0, "atoms": [{"atom": "Sn261", "bonds_angstrom": {"O207": 1.961, "O62": 1.991, "O75": 2.024, "O233": 2.031, "O111": 2.183}, "iao_charge": 1.74}], "new_bonds_angstrom": {"In32–O233": 2.26, "O62–Sn261": 1.99, "O75–Sn261": 2.02, "O111–Sn261": 2.18, "Hf150–O207": 2.44, "O207–Sn261": 1.96, "O233–Sn261": 2.03}, "largest_move_of_a_host_atom_angstrom": {"within 5 Å": 0.69, "beyond": 0.12}, "included_correction_for_periodic_images_eV": 0.05, "near_atoms_angstrom": {"Sn261": [-0.11, -0.03, -0.09], "O62": [1.58, -0.96, 0.4], "O75": [-0.64, 1.04, 1.55], "O207": [0.25, 1.39, -1.39], "O233": [-1.63, -1.12, 0.7], "O111": [-1.02, -0.93, -1.86], "O238": [2.59, 1.6, 0.27], "O203": [-0.01, -1.5, 2.68], "O61": [-1.18, 3.02, 0.05], "Ga35": [2.78, 0.45, 1.72], "Ga6": [-0.19, 0.29, 3.32], "O244": [2.41, -0.37, -2.31], "O192": [-3.22, 0.04, -0.97], "Hf149": [2.32, 1.61, -1.83], "Hf152": [-2.61, -2.03, -0.92], "In32": [-3.07, 0.4, 1.54], "Ga10": [-1.28, -2.6, 1.91]}}, "change of HSE06's formation energy in a cell of twice the area, eV": 0.0, "higher_forms_without_the_electronic_search": {"HSE06": [{"eV_higher": 0.08, "net_spin_moment_mu_B": 0, "new_bonds_angstrom": {"O62–Sn261": 1.98, "O75–Sn261": 1.97, "O207–Sn261": 1.93, "O233–Sn261": 1.98}}], "r²SCAN": [{"eV_higher": 0.1, "net_spin_moment_mu_B": 0, "new_bonds_angstrom": {"O62–Sn261": 2.0, "O75–Sn261": 1.98, "O207–Sn261": 1.95, "O233–Sn261": 2.0, "O238–Sn261": 2.46}}, {"eV_higher": 0.17, "net_spin_moment_mu_B": 0, "new_bonds_angstrom": {"O62–Sn261": 2.02, "O75–Sn261": 2.0, "O203–Sn261": 2.41, "O207–Sn261": 1.97, "O233–Sn261": 1.98, "O234–Sn261": 2.27}, "broken_bonds_angstrom": {"Ga40–O123": 2.57, "Hf151–O207": 2.98}}]}}, {"charge": "0", "formation_energy_eV": {"HSE06": 2.73, "HISS": 2.95}, "in_HSE06": {"net_spin_moment_mu_B": 1, "atoms": [{"atom": "Sn261", "bonds_angstrom": {"O75": 2.041, "O207": 2.055, "O62": 2.143, "O233": 2.149}, "bond_angles_degrees": [76.0, 103.4, 106.4, 112.9, 113.5, 131.5], "iao_charge": 1.37}, {"atom": "In32", "bonds_angstrom": {"O230": 2.1, "O93": 2.142, "O233": 2.176, "O70": 2.204, "O231": 2.273}, "iao_charge": 1.17, "iao_charge_in_the_clean_stack": 1.19}, {"atom": "O192", "bonds_angstrom": {"Hf155": 2.095, "Hf151": 2.102, "Hf152": 2.134}, "bond_angles_degrees": [103.0, 108.1, 121.1], "iao_charge": -0.79, "iao_charge_in_the_clean_stack": -0.81}], "new_bonds_angstrom": {"In32–O233": 2.18, "O62–Sn261": 2.14, "O75–Sn261": 2.04, "Hf150–O207": 2.35, "O207–Sn261": 2.06, "O233–Sn261": 2.15}, "broken_bonds_angstrom": {"In32–O192": 2.64}, "largest_move_of_a_host_atom_angstrom": {"within 5 Å": 0.5, "beyond": 0.14}, "hirshfeld_spins": {"Sn261": 0.36, "O207": 0.14, "O62": 0.12, "O233": 0.1}, "hyperfine_couplings_MHz": [{"atom": "Sn261", "isotope": "Sn-119", "isotropic": -17926.2, "principal_values": [-18146.1, -17826.8, -17805.7]}, {"atom": "O62", "isotope": "O-17", "isotropic": -146.2, "principal_values": [-186.2, -126.4, -126.2]}, {"atom": "O207", "isotope": "O-17", "isotropic": -100.2, "principal_values": [-147.9, -76.7, -75.9]}, {"atom": "O233", "isotope": "O-17", "isotropic": -107.6, "principal_values": [-140.0, -91.5, -91.1]}], "localised_orbitals": [{"eV": 2.28, "spin": "up", "filling": 1.0, "share_on_the_near_atoms": 0.85, "largest_shares": {"Sn261": 0.34, "O62": 0.12, "O207": 0.12, "O233": 0.1}}], "included_correction_for_periodic_images_eV": 0.0, "near_atoms_angstrom": {"Sn261": [0.0, 0.0, 0.0], "O75": [-0.62, 1.06, 1.63], "O207": [0.22, 1.44, -1.45], "O62": [1.84, -0.94, 0.56], "O233": [-1.73, -1.08, 0.69], "O111": [-1.27, -1.04, -2.22], "O203": [0.01, -1.48, 2.62], "O238": [2.56, 1.63, 0.28], "O61": [-1.16, 3.01, 0.08], "Ga35": [2.8, 0.41, 1.72], "Ga6": [-0.12, 0.29, 3.33], "O244": [2.42, -0.37, -2.29], "Hf149": [2.3, 1.62, -1.83], "O192": [-3.25, 0.04, -1.04], "Hf152": [-2.61, -1.99, -0.97], "Ga10": [-1.28, -2.58, 1.87], "In32": [-3.08, 0.39, 1.57], "Hf151": [-2.22, 0.81, -2.7], "O93": [-2.62, 0.27, 3.66], "O70": [-3.42, 2.5, 2.11], "O231": [-3.95, -1.64, 2.09], "O230": [-5.04, 0.61, 0.85], "Hf155": [-5.28, 0.52, -1.26]}}, "change of HSE06's formation energy in a cell of twice the area, eV": -0.1}, {"charge": "−1", "formation_energy_eV": {"HSE06": 5.62, "HISS": 6.47}, "in_HSE06": {"net_spin_moment_mu_B": 0, "atoms": [{"atom": "Sn261", "bonds_angstrom": {"O75": 2.15, "O207": 2.201, "O233": 2.332, "O62": 2.372}, "bond_angles_degrees": [71.4, 101.0, 106.5, 111.9, 115.6, 132.0], "iao_charge": 1.04}, {"atom": "Ga6", "bonds_angstrom": {"O234": 1.865, "O118": 1.875, "O75": 1.905, "O203": 1.906, "O240": 2.243}, "iao_charge": 1.07, "iao_charge_in_the_clean_stack": 1.07}, {"atom": "O93", "bonds_angstrom": {"In24": 2.134, "In32": 2.141, "In37": 2.171}, "bond_angles_degrees": [98.1, 100.2, 139.7], "iao_charge": -0.88, "iao_charge_in_the_clean_stack": -0.83}, {"atom": "In32", "bonds_angstrom": {"O233": 2.102, "O230": 2.103, "O93": 2.141, "O70": 2.214, "O231": 2.321, "O75": 2.471}, "iao_charge": 1.17, "iao_charge_in_the_clean_stack": 1.19}, {"atom": "O192", "bonds_angstrom": {"Hf155": 2.077, "Hf151": 2.084, "Hf152": 2.126}, "bond_angles_degrees": [104.3, 108.8, 121.9], "iao_charge": -0.78, "iao_charge_in_the_clean_stack": -0.81}, {"atom": "Hf151", "bonds_angstrom": {"O200": 1.938, "O100": 2.003, "O106": 2.072, "O192": 2.084, "O111": 2.117}, "iao_charge": 1.53, "iao_charge_in_the_clean_stack": 1.57}, {"atom": "O207", "bonds_angstrom": {"Hf149": 2.057, "Hf150": 2.172, "Sn261": 2.201}, "bond_angles_degrees": [104.6, 105.5, 135.8], "iao_charge": -0.82, "iao_charge_in_the_clean_stack": -0.82}], "new_bonds_angstrom": {"In32–O233": 2.1, "O62–Sn261": 2.37, "O75–Sn261": 2.15, "Hf150–O207": 2.17, "O207–Sn261": 2.2, "O233–Sn261": 2.33}, "broken_bonds_angstrom": {"Ga6–O93": 2.71, "In32–O192": 2.76, "Hf151–O207": 2.91}, "largest_move_of_a_host_atom_angstrom": {"within 5 Å": 0.67, "beyond": 0.27}, "localised_orbitals": [{"eV": 2.04, "spin": "both", "filling": 1.0, "share_on_the_near_atoms": 0.86, "largest_shares": {"Sn261": 0.35, "O207": 0.13, "O62": 0.12, "O233": 0.1}}], "included_correction_for_periodic_images_eV": 0.06, "near_atoms_angstrom": {"Sn261": [0.0, -0.04, -0.04], "O75": [-0.71, 1.04, 1.68], "O207": [0.27, 1.6, -1.49], "O233": [-1.9, -1.11, 0.77], "O62": [2.08, -1.01, 0.59], "O111": [-1.35, -1.06, -2.34], "O203": [0.05, -1.49, 2.57], "O238": [2.61, 1.62, 0.27], "O61": [-1.17, 3.0, 0.09], "Ga6": [-0.07, 0.27, 3.29], "Ga35": [2.84, 0.38, 1.7], "O244": [2.45, -0.34, -2.29], "Hf149": [2.3, 1.66, -1.83], "Hf152": [-2.59, -1.98, -0.97], "Ga10": [-1.28, -2.58, 1.85], "O192": [-3.25, 0.04, -1.09], "In32": [-3.09, 0.38, 1.64], "Hf151": [-2.24, 0.82, -2.74], "O234": [1.71, 0.79, 3.12], "Hf150": [-0.41, 3.66, -1.65], "O100": [-1.46, 2.62, -3.16], "O240": [-0.6, 2.4, 3.76], "O93": [-2.75, 0.29, 3.76], "O70": [-3.45, 2.51, 2.13], "O231": [-4.03, -1.67, 2.17], "O118": [-0.22, -0.15, 5.12], "O230": [-5.03, 0.6, 0.85], "O200": [-2.57, 0.06, -4.49], "O106": [-4.2, 1.44, -3.0], "Hf155": [-5.26, 0.52, -1.26], "In37": [-2.7, 2.43, 4.15], "In24": [-3.9, -1.43, 4.25]}}, "change of HSE06's formation energy in a cell of twice the area, eV": -0.31}], "charges_tried_and_not_held": {"r²SCAN": {"0": "an electron lay in the stack's own empty states, wholly or in part"}}, "agreement_of_the_functionals": {"formation_energies_of_one_sign": "2 of 3"}, "run_times": ["r²SCAN relaxation in our DFT code (260 atoms): 227 s on 16 vCPUs (AMD EPYC).", "search of the defect's forms with the learned potential PET-MAD, 2 runs (260 atoms): 300 to 350 s each on 16 vCPUs (Intel Xeon).", "r²SCAN single point with a search for lower states in our DFT code (260 atoms): 201 s on 32 vCPUs (AMD EPYC).", "r²SCAN rough single points on the proposed forms in our DFT code, 3 runs (260 atoms): 162 to 326 s each on 16 vCPUs (Intel Xeon).", "r²SCAN relaxation in our DFT code, 12 runs (260 atoms): 15 to 26 s each on one H100.", "relaxations with a learned potential, and not DFT, 2 runs (260 atoms): 5 to 17 s each on one shared H100.", "r²SCAN single point with a search for lower states in our DFT code (260 atoms): 18 s on one H100.", "HSE06 relaxation in our DFT code (260 atoms): 405 s on 32 vCPUs (AMD EPYC).", "HSE06 single point with a search for lower states in our DFT code (260 atoms): 1,134 s on 32 vCPUs (AMD EPYC).", "HSE06 relaxation in our DFT code, 8 runs (260 to 520 atoms): 26 to 141 s each on one H100.", "HSE06 single point with a search for lower states in our DFT code, 5 runs (260 atoms): 62 to 72 s each on one H100.", "HISS single point with a search for lower states in our DFT code, 3 runs (260 atoms): 81 to 84 s each on one H100.", "HISS single point with a search for lower states in our DFT code (260 atoms): 1,857 s on 32 vCPUs (Intel Xeon).", "TASK single point with a search for lower states in our DFT code, 3 runs (260 atoms): 19 to 30 s each on one H100.", "TASK single point with a search for lower states in our DFT code (260 atoms): 219 s on 32 vCPUs (AMD EPYC).", "HSE06 relaxation in our DFT code (520 atoms): 54 s on one H200."]}